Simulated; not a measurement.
{"formula": "PdCrF6", "space_group": "R-3", "property": "band gap", "method": {"name": "HSE06, without phonons or spin–orbit coupling", "program": "dft", "known_error": "In our tests on 44 magnetic insulators of 3d metals, HSE06 missed the measured gap, mostly an edge of absorption, by 0.7 eV on average, and was usually too wide."}, "notes": ["Whether the gap is direct is judged in the zone of the magnetic cell, which is twice as large as the crystal's primitive cell and folds its bands.", "The remaining notes are on the crystal's structure and ground state.", "r²SCAN+U can choose the wrong magnetic order, or give one to a crystal that really has none."], "caution": "The crystal's structure or ground state is in some doubt; see the notes after the results.", "values": {"band_gap_eV": 2.38, "gap_type": "indirect", "least_direct_gap_eV": 2.42, "sizes_of_the_largest_moments_within_atomic_spheres_μB": {"Cr": 2.35, "Pd": 0.63}}, "structure": {"cell": {"a": 4.924, "c": 13.676}, "sites": [["Pd", "3a", 0, 0, 0], ["Cr", "3b", 0, 0, 0.5], ["F", "18f", 0.0211, 0.348, 0.0863]], "relaxed_in": "r²SCAN+U (U = 1 eV on Cr)", "starting_structure": "a calculated one from the Open Quantum Materials Database"}, "ground_state": {"method": "r²SCAN+U", "program": "dft", "energy_above_hull_meV_per_atom": 42, "band_gap_eV": 0.77, "magnetic_order": "antiferromagnetic"}, "notes_on_the_results": {"notes": ["The remaining notes are on the crystal's structure and ground state.", "In its magnetic order, a distortion strains the crystal by up to 2.7% and shifts atoms by up to 0.07 Å, which is averaged out in the structure that is given."]}, "run_times": {"this_property": ["HSE06 single point with band energies (16 atoms, 48 k-points, bands at 7 k-points, spin-polarised): 43 s on 16 vCPUs (AMD EPYC)."]}}